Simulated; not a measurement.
{"formula": "YScCS", "space_group": "P6_3mc", "property": "relaxed structure and formation energy", "method": {"name": "r²SCAN", "program": "dft", "known_error": "On compounds other than oxides and halides in our tests, it missed measured formation enthalpies by 0.06 eV per atom and volumes by 1.6% on average. Its competing phases and elements may have used any of our builds. Put on one zero, their energies agreed within 0.13 meV per atom in nine of ten, but about one magnetic run in fifty ended in another state."}, "notes": ["A learned potential took the relaxation's first steps, and DFT finished it. No distortion of lower symmetry was looked for, except any that an order of spins or orbitals brings, so the crystal may be unstable against one.", "The hull is built from a list of measured and predicted phases of these elements, in the same method. Most of those were relaxed by a learned potential and then loosely by DFT, which in a few left the potential's cell as it was.", "In our tests the cohesive energies of 22 transition metals missed by 0.4 eV per atom on average, and a compound carries its elements' errors in proportion.", "Our list of phases has no other structure of this formula, so none was compared."], "caution": "Some of these results are doubtful; see the notes after them.", "values": {"formation_energy_eV_per_atom": -1.494, "energy_above_hull_meV_per_atom": 52, "cohesive_energy_eV_per_atom": 6.17, "band_gap_eV": 0.21, "gap_is_direct": false, "least_direct_gap_eV": 0.72, "density_g_per_cm3": 4.28, "volume_Å3_per_atom": 17.27, "magnetic_order": "none", "dimensions_of_bonding": 3, "is_polar": true, "nearest_neighbours_Å": {"Sc–C": 2.4, "Y–C": 2.47, "Sc–S": 2.69}, "neighbours": {"Y": "3 C at 2.47 Å, 3 S at 2.83 Å, 4 Sc (3 at 3.29 and 1 at 3.65 Å) and 6 Y at 3.58 Å [YC₃S₃ octahedron, angles 79 to 94°]", "Sc": "3 C at 2.40 Å, 3 S at 2.69 Å, 4 Y (3 at 3.29 and 1 at 3.65 Å) and 6 Sc at 3.58 Å [ScC₃S₃ octahedron, angles 84 to 97°]", "C": "3 Sc at 2.40 Å and 3 Y at 2.47 Å", "S": "3 Sc at 2.69 Å and 3 Y at 2.83 Å"}, "lowest_mixture_of_other_formulas": [{"formula": "Sc2CS", "space_group": "R-3m", "share_of_atoms": 0.5, "formation_energy_eV_per_atom": -1.551, "structure_is_from": "Alexandria"}, {"formula": "Y2CS", "space_group": "R-3m", "share_of_atoms": 0.5, "formation_energy_eV_per_atom": -1.54, "structure_is_from": "Alexandria"}], "energy_above_that_mixture_meV_per_atom": 52}, "structure": {"cell": {"a": 3.584, "c": 12.419}, "sites": [["Y", "2b", "1/3", "2/3", 0], ["Sc", "2b", "1/3", "2/3", 0.2936], ["C", "2a", 0, 0, 0.3915], ["S", "2b", "1/3", "2/3", 0.6555]], "relaxed_in": "r²SCAN", "before_relaxation": {"source": "a calculated one from the Open Quantum Materials Database", "space_group": "P6_3mc", "cell": {"a": 3.584, "c": 12.443}, "sites": [["Y", "2b", "1/3", "2/3", 0], ["Sc", "2b", "1/3", "2/3", 0.2931], ["C", "2a", 0, 0, 0.3907], ["S", "2b", "1/3", "2/3", 0.6552]]}}, "notes_on_the_results": {"notes": ["With a gap as narrow as this crystal's, r²SCAN can put the wrong valley lowest, as it does in Ge.", "Through its 3 C and 3 S, Y shares a face with 1 Sc, edges with 6 Y and 3 Sc, and corners with 9 Sc. Through its 3 C and 3 S, Sc shares a face with 1 Y, edges with 3 Y and 6 Sc, and corners with 9 Y.", "The formation energy is relative to hcp Y (ferromagnetic in r²SCAN, unlike the real metal; the moments lower that metal by about 40 meV per Y atom), hcp Sc (ferromagnetic in r²SCAN, unlike the real metal; the moments lower that metal by about 40 meV per Sc atom), graphite and orthorhombic S₈.", "No moments survive from a start with parallel spins.", "The band gap is indirect, from Γ to M. The least direct gap lies at M.", "In r²SCAN, a gap as narrow as this crystal's is often half the real one, or less."]}, "run_times": {"relaxation_and_ground_state": ["The learned potential PET-MAD, first guess at the structure, which DFT may not use (8 atoms): 14 s on 4 vCPUs (AMD EPYC).", "r²SCAN single point, 5 runs (8 atoms): from 5 s (98 k-points, light settings) to 7 s (363 k-points) on 4 vCPUs (AMD EPYC), summing to 31 s.", "r²SCAN relaxation (8 atoms, 192 k-points, 6 steps): 11 s on 4 vCPUs (AMD EPYC).", "r²SCAN single point with band energies, 2 runs (8 atoms, 243 k-points): 7 s (bands at 19 k-points) and 10 s (bands at 102 k-points) on 4 vCPUs (AMD EPYC).", "Together these used 4.9 vCPU-minutes."]}}